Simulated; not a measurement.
{"formula": "K2ThGeTe4", "space_group": "P2/m", "property": "relaxed structure and formation energy", "method": {"name": "r²SCAN+rVV10", "program": "our DFT code"}, "notes": ["A learned potential took the relaxation's first steps, and DFT finished it. No distortion of lower symmetry was looked for, except any that an order of spins or orbitals brings, so the crystal may be unstable against one.", "The values with spin–orbit coupling rest on a further run, with no atom moved. All the others leave it out. In our tests on ThN and ThTe, the coupling raised the formation energy by 0.01 eV per atom in our DFT code, but by 0.06 and 0.03 in VASP.", "The hull is built from a list of measured and predicted phases of these elements, in the same method. Most of those were relaxed by a learned potential and then loosely by DFT, which in a few left the potential's cell as it was.", "In our tests the cohesive energies of Th to Cm missed by up to 1 eV per atom.", "A label such as K1 counts that element's sites, in the structure's order.", "The formation energy is relative to bcc K, fcc Th, diamond Ge and trigonal Te.", "Our list of phases has no other structure of this formula, so none was compared.", "Thorium has no stable isotope, so this crystal is radioactive.", "The gap in r²SCAN+rVV10 is typically 20 to 30% too narrow, by our tests."], "structure": {"cell": {"a": 7.804, "b": 4.526, "c": 8.426, "beta": 107.7}, "sites": [["K", "1a", 0, 0, 0], ["K", "1e", 0.5, 0.5, 0], ["Th", "1f", 0, 0.5, 0.5], ["Ge", "1g", 0.5, 0, 0.5], ["Te", "2m", 0.2457, 0, 0.7119], ["Te", "2n", 0.2695, 0.5, 0.2953]], "relaxed_in": "r²SCAN+rVV10", "before_relaxation": {"source": "a calculated one from the Alexandria database", "space_group": "P2/m", "cell": {"a": 7.881, "b": 4.575, "c": 8.545, "beta": 107.58}, "sites": [["K", "1a", 0, 0, 0], ["K", "1e", 0.5, 0.5, 0], ["Th", "1f", 0, 0.5, 0.5], ["Ge", "1g", 0.5, 0, 0.5], ["Te", "2m", 0.2428, 0, 0.7078], ["Te", "2n", 0.2694, 0.5, 0.299]]}}, "values": {"formation_energy_eV_per_atom": -1.072, "energy_above_hull_meV_per_atom": 55, "cohesive_energy_eV_per_atom": 3.86, "band_gap_eV": 1.48, "gap_is_direct": false, "least_direct_gap_eV": 1.68, "density_g_per_cm3": 5.23, "volume_Å3_per_atom": 35.44, "magnetic_order": "none", "formation_energy_with_spin_orbit_eV_per_atom": -1.068, "band_gap_with_spin_orbit_eV": 1.42, "least_direct_gap_with_spin_orbit_eV": 1.57, "dimensions_of_bonding": 3, "is_polar": false, "nearest_neighbours_Å": {"Ge–Te": 3.05, "Th–Te": 3.1, "K–Te": 3.47}, "neighbours": {"K1": "6 Te (2 at 3.52 and 4 at 3.54 Å) [KTe₆ octahedron, angles 79 to 101°]", "K2": "6 Te (4 at 3.47 and 2 at 3.49 Å) [KTe₆ octahedron, angles 79 to 101°]", "Th": "6 Te (2 at 3.10 and 4 at 3.15 Å) [ThTe₆ octahedron, angles 85 to 95°]", "Ge": "6 Te (2 at 3.05 and 4 at 3.07 Å) [GeTe₆ octahedron, angles 85 to 95°]", "Te1": "1 Ge at 3.05 Å, 2 Th at 3.15 Å and 3 K (2 at 3.47 and 1 at 3.52 Å)", "Te2": "2 Ge at 3.07 Å, 1 Th at 3.10 Å and 3 K (1 at 3.49 and 2 at 3.54 Å)"}, "lowest_mixture_of_other_formulas": [{"formula": "KTh2Te6", "space_group": "Immm", "share_of_atoms": 0.375, "formation_energy_eV_per_atom": -1.287, "structure_is_by_analogy": true}, {"formula": "K3GeTe3", "space_group": "C2/c", "share_of_atoms": 0.292, "formation_energy_eV_per_atom": -0.951, "structure_is_from": "the Materials Project"}, {"formula": "K2ThTe3", "space_group": "C2/m", "share_of_atoms": 0.25, "formation_energy_eV_per_atom": -1.471, "structure_is_by_analogy": true}, {"formula": "Ge", "share_of_atoms": 0.083}], "energy_above_that_mixture_meV_per_atom": 55}, "notes_on_the_results": {"notes": ["Through its 6 Te, Th shares edges with 2 Th and 4 Ge. Through its 6 Te, Ge shares edges with 4 Th and 2 Ge. That count leaves out K.", "No moments survive from a start with parallel spins.", "The band gap is indirect, from the zone-boundary point k = (0, 0.5, 0) to Γ. The least direct gap lies at the zone-boundary point k = (0.5, 0, −0.5). Here k is in the reciprocal axes of the conventional cell."], "on_the_method": {"known_error": "On compounds with a large volume per atom in our tests, it missed measured formation enthalpies by 0.06 eV per atom and volumes by 1.7% on average. Its competing phases and elements may have used any of our builds. Put on one zero, their energies agreed within 0.13 meV per atom in nine of ten, but about one magnetic run in fifty ended in another state."}}, "run_times": {"relaxation_and_ground_state": ["The learned potential PET-MAD, first guess at the structure, which DFT may not use (8 atoms): 10 s on 4 vCPUs (Intel Xeon).", "Our DFT code, r²SCAN+rVV10 single point, 2 runs (8 atoms): 11 s (24 k-points) and 17 s (32 k-points, spin-polarised) on 4 vCPUs (Intel Xeon).", "Our DFT code, r²SCAN+rVV10 relaxation (8 atoms, 32 k-points, 6 steps): 21 s on 4 vCPUs (Intel Xeon).", "Our DFT code, r²SCAN+rVV10 relaxation (8 atoms, 140 k-points, 4 steps): 7 s on 16 vCPUs (AMD EPYC).", "Our DFT code, r²SCAN+rVV10 single point with band energies (8 atoms, 32 k-points, bands at 97 k-points): 5 s on 16 vCPUs (AMD EPYC).", "Our DFT code, r²SCAN+rVV10 single point with band energies, 2 runs (8 atoms, 32 k-points): 9 s (bands at 8 k-points) and 21 s (bands at 38 k-points) on 4 vCPUs (Intel Xeon).", "Our DFT code, r²SCAN+rVV10+SOC single point with band energies (8 atoms, 24 k-points, bands at 14 k-points): 12 s on 16 vCPUs (Intel Xeon).", "Together these used 12 vCPU-minutes."]}}